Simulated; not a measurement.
{"formula": "Hf2RhAu", "space_group": "P4/mmm", "property": "Bader charges", "method": {"name": "r²SCAN, with Bader's analysis of the density", "program": "our DFT code", "known_error": "In our tests on over 100 crystals, our DFT code's and VASP's mean charges of an element differed by 0.01 e in the median, and by about 0.3 e at most, in perchlorates, where our DFT code's match a calculation with all the electrons."}, "notes": ["A Bader charge is not an oxidation state: in a salt it's usually smaller, and in an alloy it also counts how the atoms share the space.", "Our own script averages the atoms' charges, and gives any maximum of the density on a bond between two like atoms of a non-metal or metalloid to those atoms.", "Electrons between the atoms, as in an electride, count as an atom's unless the density has a maximum there.", "The values leave out spin–orbit coupling."], "structure": {"cell": {"a": 3.22, "c": 7.061}, "sites": [["Hf", "2g", 0, 0, 0.2339], ["Rh", "1c", 0.5, 0.5, 0], ["Au", "1d", 0.5, 0.5, 0.5]], "relaxed_in": "r²SCAN", "starting_structure": "a calculated one from the Alexandria database"}, "values": {"mean_charges_e": {"Hf": 1.6, "Rh": -1.68, "Au": -1.52}, "mean_basin_volumes_Å3": {"Hf": 13.9, "Rh": 21.5, "Au": 23.9}}, "ground_state": {"method": "r²SCAN", "program": "our DFT code", "energy_above_hull_meV_per_atom": 120, "magnetic_order": "none"}, "notes_on_the_results": {"notes": ["The remaining notes are on the crystal's structure and ground state.", "The crystal lies 120 meV per atom above another structure of this formula, one built by analogy with a form of Hf₂RhPd, in space group C2/m."]}, "run_times": {"this_property": ["Our DFT code, r²SCAN single point with Bader charges (4 atoms, 2,890 k-points): 44 s on 4 vCPUs (Intel Xeon)."]}}